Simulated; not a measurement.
{"formula": "SrGaAlS4", "space_group": "P4/nbm", "property": "point defect", "of": {"defect": "Si on Al's site"}, "method": {"name": "HSE06 supercell at one k-point, with the atoms held where r²SCAN left them after a search in PBEsol, and corrected for its size", "program": "VASP 6.6.1, with our DFT code for the band gap and the permittivities, and pydefect 0.10.1 for the correction"}, "notes": ["Charges from +1 to −1 were calculated, in a supercell of 56 atoms whose images lie 11.9 Å apart. There, at one mean-value k-point, away from Γ, VASP relaxed ten defect structures with PBEsol, and then, with r²SCAN, the best at each charge that the defect held. A relaxation stops, often at its first step in the second functional, once it is predicted to gain under 4 meV more in the first or 8 meV in the second, and that gain is counted. One that runs out of steps may have up to 50 meV left. The size correction (after Kumagai and Oba) uses a static permittivity of 7.9 to 9.5 by axis.", "Only the nearest neighbours are listed, so longer bonds may be left out.", "The remaining notes are on the crystal's structure and ground state.", "The gap in r²SCAN is typically 20 to 30% too narrow, by our tests."], "caution": "Some of these results are doubtful; see the notes after them.", "structure": {"origin_choice": 2, "cell": {"a": 7.487, "c": 5.948}, "sites": [["Sr", "2a", 0.25, 0.25, 0], ["Ga", "2d", 0.75, 0.25, 0.5], ["Al", "2c", 0.75, 0.25, 0], ["S", "8m", 0.0873, 0.9127, 0.2445]], "relaxed_in": "r²SCAN", "starting_structure": "a calculated one, made by putting other elements into a structure from the Materials Project or the Crystallography Open Database and relaxing it with the learned potential PET-OMat"}, "values": {"host_band_gap_eV": 3.74, "stable_charges": null, "transition_levels": [{"charges": "+1/-1", "above_valence_band_eV": null, "below_conduction_band_eV": null}]}, "ground_state": {"method": "r²SCAN", "program": "our DFT code", "energy_above_hull_meV_per_atom": 21, "magnetic_order": "none"}, "notes_on_the_results": {"notes": ["VASP then ran HSE06 on four of the defect's structures and on the perfect cell, with the atoms held. Those are the states that were stable in r²SCAN or might become so, and the hybrid hasn't tested any other charge. The valence-band top is the perfect cell's highest level, moved by r²SCAN's step from its k-point to the true top, and the gap of 3.7 eV is HSE06's by our DFT code.", "As the Fermi level rises through the gap, the defect's charge seems to go from +1 to −1. (+1/−1) isn't settled: at a charge of 0, the study in r²SCAN, with self-interaction taken out, traps its electron, and the hybrid binds it less than that study does, and by under 0.6 eV if at all, on a structure from that study. Whatever that state's energy, the charges +1 and −1 cross 3.47 eV above the valence-band top and 0.27 eV below the conduction-band bottom, so the donor level is at least that deep. The charge of −1 may not be stable at all, since the state at a charge of 0 may lie lower.", "Counting from the valence-band top, the study from r²SCAN's energies, in the same gap, has (+1/0) at 3.07 eV. That study's energy at a charge of 0 isn't plain r²SCAN's, whose self-interaction tends to spread a carrier. The trapped electron's energy is taken from its orbital, as calculated in the same structure without that carrier. Not all of that study's levels are settled.", "At a charge of +1, it has 4 S at 2.14 Å, where Al had 4 S at 2.25 Å. At a charge of −1, it has 4 S at 2.10 to 2.17 Å, where Al had 4 S at 2.25 Å.", "With self-interaction taken out, the study in r²SCAN traps an electron 0.68 eV from the conduction-band bottom, at a charge of 0. Methods can differ by half an eV or more on such a carrier, even on one structure.", "These further numbers aren't settled. A state at a charge of 0 isn't counted, since a carrier is bound less than in r²SCAN with its self-interaction taken out. If it is counted, then by HSE06's own states, at +1, 0 and −1, the metastable (+1/0) lies 0.25 eV below the conduction-band bottom.", "No starting structure put a second electron into the first one's distortion, so a state with two may lie lower than any here, which would deepen its level or add one.", "HSE06 often makes so wide a gap too narrow, by a few tenths of an eV or, in the widest, by over 2 eV, so levels may lie further from one edge or both than is given, and one just inside the true gap may be missed."], "on_the_method": {"known_error": "Twenty donors' levels were 0.13 eV from measured ones on average, but the eight deeper than 0.1 eV were 0.3 off and the worst 1.2."}}, "run_times": {"this_property": ["Our DFT code, r²SCAN single point (14 atoms, 36 k-points): 10 s on 4 vCPUs (AMD EPYC).", "Our DFT code, HSE06 single point with band energies (14 atoms, 16 k-points, bands at 2 k-points): 41 s on 16 vCPUs (AMD EPYC).", "Our DFT code, r²SCAN single point with band energies (14 atoms, 54 k-points, bands at 4 k-points): 9 s on 4 vCPUs (AMD EPYC).", "Our DFT code, r²SCAN DFPT Γ-point phonons, permittivity and Born charges with their ground state (14 atoms, 36 k-points, further k-points of its own for the field's response): 23 s on 16 vCPUs (AMD EPYC).", "pydefect, finite-size charge corrections, 15 runs: 2 to 3 s each on 4 vCPUs (Intel Xeon), summing to 31 s.", "Its runs, timed or not, include those on the perfect crystal, and the semilocal search for the defect's structures."]}}